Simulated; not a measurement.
{"material": "amorphous Ta₈₀Y₁₄Zr₆ oxide", "nominal_atomic_percent": {"O": 69.97, "Ta": 24.02, "Y": 4.2, "Zr": 1.8}, "how_its_cells_were_made": "The learned potential PET-MAD-S 1.6 cooled 6 melts of about 100 atoms (starting temperature 4200 to 4400 K) at 92 to 98 K/ps, with its pressure corrected to DFT's, to 45% of their starting temperature, and then to 300 K in a few ps. VASP, in r²SCAN+rVV10 without spin, then relaxed each glass's atoms and volume at 0 K. Springs kept the hot anions from pairing. So fast a quench leaves more disorder than a real glass has, and the composition may really crystallise or unmix.", "cells": 6, "density": {"method": "The volume that VASP's r²SCAN+rVV10 gave after the learned potential's quench.", "known_error": "It was 4% from the measured density (root mean square) in 45 oxide glasses and dense films.", "g_per_cm3": 7.14}, "thermal_conductivity": {"method": "Calculated by the harmonic theory of Allen and Feldman, in r²SCAN+rVV10 without spin, by our plane-wave PAW DFT code. That relaxed each cell's atoms again at its volume, to 0.003 eV/Å, and found its force constants by perturbation theory, at 500 eV and Γ. They were interpolated to 4×4×4 wavevectors, with the long-ranged forces of the Born charges. A mode's diffusivity sums its couplings to the others by the heat flux, and we gave that sum's delta function a Gaussian's standard deviation of 1 to 1.1 meV, which is four spacings of the lower half of the modes. The modes have Bose–Einstein statistics, and the structure is frozen at every temperature. Anharmonicity, the long free paths of sound waves, any electrons' heat and a film's interfaces are left out.", "known_error": "It usually reads low, and it failed its check on films. For about 55 bulk oxide glasses at room temperature, it gave a median 0.8 of the measured value, and 0.65 to 1.1 for eight in ten. About a quarter of those were measured as diffusivities, which we multiplied by our own heat capacities. For 19 oxide and nitride films the median was 0.8 too, but that range was 0.5 to 1.6, and it predicted the changes between one laboratory's films no better than assuming none. In–Zn and In–Ga–Zn oxides read 0.45 to 0.75, and no oxide of Hf or Zr could be checked. Other temperatures are nearly unchecked, and the cold values can be much lower still, as Si₃N₄'s was at 100 K.", "numerical_tests": "In tests on three to fourteen oxide cells each, other k-points, a higher cutoff or HSE06 moved the value at 300 K by under 2%. Twice the atoms moved Al₂O₃'s by 2%, and SiO₂'s by −1 ± 8%. VASP's force constants, with our own sum, agreed within 3% in two cells.", "at_300_k_w_per_m_k": 0.673, "its_standard_error_over_the_cells": 0.01, "by_cell_at_300_k_w_per_m_k": {"1": 0.707, "2": 0.671, "3": 0.678, "4": 0.652, "5": 0.71, "6": 0.62}, "thermal_diffusivity_at_300_k_mm2_per_s": 0.305, "by_temperature_w_per_m_k": {"100 K": 0.352, "150 K": 0.472, "200 K": 0.56, "250 K": 0.625, "300 K": 0.673, "400 K": 0.736, "500 K": 0.774, "600 K": 0.797}}, "minimum_thermal_conductivity": {"method": "Cahill and Pohl's formula, for comparison, with the speeds of sound from Voigt's averages of VASP's r²SCAN+rVV10 elastic constants. For those a learned potential proposed how the ions follow a strain.", "known_error": "For about 75 oxides and nitrides, the value at 300 K was a median 1.0 times the measured one, and 0.7 to 1.6 for eight in ten. Such cells' Young's moduli average about a fifth under the measured ones, so the speeds are probably a tenth low.", "longitudinal_and_transverse_speeds_km_per_s": [3.91, 2.23], "at_300_k_w_per_m_k": 0.75, "at_high_temperature_w_per_m_k": 0.8}, "thermodynamics": {"method": "Our harmonic sums over the same r²SCAN+rVV10 modes of our DFT code, at constant volume.", "known_error": "They weren't checked against measurements. They leave out anharmonicity, expansion, the glass transition and the configurational entropy.", "heat_capacity_j_per_g_k": {"100 K": 0.134, "150 K": 0.196, "200 K": 0.244, "250 K": 0.281, "300 K": 0.308, "400 K": 0.345, "500 K": 0.366, "600 K": 0.379}, "vibrational_entropy_at_300_k_j_per_k_and_mole_of_atoms": 20.4, "zero_point_energy_mev_per_atom": 70.8}, "vibrations": {"method": "Our sums over the same harmonic r²SCAN+rVV10 modes and Allen–Feldman diffusivities of our DFT code, with the cells pooled. A participation ratio is 1 where all atoms share a mode's energy equally.", "known_error": "They weren't checked against measurements. In four cells of various glasses, VASP's wavenumbers agreed within about 5 cm⁻¹ (root mean square). So small a cell describes the lowest band poorly, and overstates a localised mode's participation ratio.", "columns": ["per cent of the modes", "their mean diffusivity in mm²/s", "per cent of the conductivity at 300 K", "their mean participation ratio at Γ", "per cent of the infrared intensity at Γ, by the Born charges of every cell"], "by_wavenumber_per_cm": {"0 to 100": [10.7, 0.516, 24.1, 0.26, 0.8], "100 to 200": [18.4, 0.329, 25.6, 0.33, 4.9], "200 to 300": [16.5, 0.267, 17.4, 0.37, 11.7], "300 to 400": [13.5, 0.257, 12.2, 0.33, 15.5], "400 to 500": [11.7, 0.206, 7.4, 0.26, 13.5], "500 to 600": [8.1, 0.22, 4.5, 0.19, 17.9], "600 to 700": [8.2, 0.259, 4.4, 0.21, 19.1], "700 to 800": [4.8, 0.286, 2.3, 0.2, 9.6], "800 to 900": [4.4, 0.272, 1.5, 0.18, 4.1], "900 to 1000": [3.5, 0.16, 0.6, 0.11, 2.8], "1000 to 1100": [0.1, 0.037, 0.0, 0.04, 0.1]}}, "dielectric_response": {"method": "Perturbation theory in r²SCAN+rVV10 by our DFT code, on a shifted 2×2×2 mesh, with the ions' part from the harmonic modes at Γ. One soft mode can dominate that part in a cell, so these are medians over every cell.", "known_error": "These weren't themselves checked against measurements. In 356 oxide cells both constants were a median 2% above those of a method in VASP, whose static constant erred by about 25% against measured oxides. That one was 1.6 to 1.8 times too high for five of nine films with much La or Zr, and only 0.4 to 0.6 of the four highest measured constants, those of Nb₂O₅, SrTa₂O₆, LaLuO₃ and a bismuth borate.", "electronic_dielectric_constant": 4.12, "static_dielectric_constant": 18.3, "mean_born_charges_e": {"O": -2.41, "Ta": 5.87, "Y": 4.25, "Zr": 5.37}}, "run_times": ["r²SCAN+rVV10 relaxation, perturbation theory with a field and Allen–Feldman sums in our DFT code, 6 runs (100 to 103 atoms): 456 to 684 s each on 16 vCPUs (AMD EPYC)."]}